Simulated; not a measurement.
{"material": "TiAl(101) on Ni₂B(101) (CuAl₂ structure)", "family": "metal films on ceramics with which they would react", "design": {"metal": "TiAl(101)", "substrate": "Ni2B(101)"}, "interface": "TiAl(101) on Ni₂B(101) (CuAl₂ structure)", "metal_structure": "L1₀", "model": "A clean film on a clean face, at 0 K. It is strained to a common cell with at least six of its atoms to a layer, and never to a smaller one or a multiple of that, even where the two lattices match, so it usually meets the face at many different sites. The work of adhesion is the work to part them, or twice the metal's surface energy if that is less. The contact angle follows from it by the Young–Dupré equation.", "method": "r²SCAN+rVV10 with PAW at 450 eV, in the DFT code. The learned potential PET-MAD searched for the face's reconstruction and the film's placing, and DFT relaxed the lowest that it found, with the ceramic's lower half held and the film's outer layers rigid. There is no dipole correction. Each material's crystal and surface energy, and an insulator's band edges, were calculated once beforehand, and aren't among this design's timed runs.", "check_against_measurements": {"summary": "This method failed its check. On 45 pairs that would react, changes in the work of adhesion were 1.3 J/m² from those of liquid drops, mostly read at second hand, where 0.45 was allowed and predicting none gives 0.94. Under half of the large changes had the right sign. The drops' works were divided by 0.78, for temperature. A real drop lies on the products of its reaction, while this film lies on the unreacted crystal. The angle was not scored, and the height and any barrier are unchecked.", "properties": {}}, "warnings": ["The film is perfectly ordered, and none of its elements is let gather at a face. Its contact angle is only formal."], "work_of_adhesion_J_per_m2": 4.09, "work_to_part_J_per_m2": 4.55, "work_to_part_before_sides_relax_J_per_m2": 4.9, "work_to_part_by_PET_MAD_J_per_m2": 3.95, "given_back_as_sides_relax_J_per_m2": {"film": 0.18, "ceramic": 0.18}, "contact_angle_degrees": 0, "metal_surface_energy_J_per_m2": 2.05, "ceramic_surface_energy_mean_of_both_faces_J_per_m2": 2.85, "first_layer_above_highest_ceramic_atom_angstrom": 1.76, "first_layer_to_nearest_ceramic_atom": {"Al–Ni": {"least_angstrom": 2.34, "mean_angstrom": 2.37, "film_atoms": 7, "film_atoms_near_the_least": 7, "near_means_within_angstrom": 0.35}, "Al–B": {"least_angstrom": 2.28, "mean_angstrom": 2.62, "film_atoms": 7, "film_atoms_near_the_least": 5, "near_means_within_angstrom": 0.35}, "Ti–Ni": {"least_angstrom": 2.31, "mean_angstrom": 2.46, "film_atoms": 7, "film_atoms_near_the_least": 7, "near_means_within_angstrom": 0.35}, "Ti–B": {"least_angstrom": 2.32, "mean_angstrom": 2.6, "film_atoms": 7, "film_atoms_near_the_least": 5, "near_means_within_angstrom": 0.35}}, "in_the_top_angstrom_of_a_cell_of_the_bare_face": "2 Ni and 1 B", "area_angstrom2": 95.4, "film_principal_strains": [-0.0028, -0.0122], "angle_as_laid_between_film_shortest_in_plane_bond_and_face_shortest_repeat_degrees": 37.3, "k_mesh": [5, 2, 1], "crystals": ["Ni₂B is indexed in I4/mcm, with a = 4.919 Å, c = 4.199 Å, as DFT relaxed it. It started from the Crystallography Open Database's entry 1511265, which PET-MAD relaxed first.", "TiAl is indexed in P4/mmm, with a = 2.806 Å, c = 4.057 Å, as DFT relaxed it. It started from the Materials Project's entry mp-1953, which PET-MAD relaxed first."], "structure_relaxed_by_PET_MAD": {"cell_angstrom": [[2.978, 3.915, 0.0], [-15.444, 11.746, 0.0], [0.0, 0.0, 28.226]], "elements": ["Ni", "Ni", "Ni", "Ni", "Ni", "Ni", "B", "B", "B", "B", "B", "B", "Ni", "Ni", "Ni", "Ni", "Ni", "Ni", "Ni", "Ni", "Ni", "Ni", "Ni", "Ni", "B", "B", "B", "B", "B", "B", "Ni", "Ni", "Ni", "Ni", "Ni", "Ni", "Ni", "Ni", "Ni", "Ni", "Ni", "Ni", "B", "B", "B", "B", "B", "B", "Ni", "Ni", "Ni", "Ni", "Ni", "Ni", "Ni", "Ni", "Ni", "Ni", "Ni", "Ni", "B", "B", "B", "B", "B", "B", "Ni", "Ni", "Ni", "Ni", "Ni", "Ni", "Ni", "Ni", "Ni", "Ni", "Ni", "Ni", "B", "B", "B", "B", "B", "B", "Ni", "Ni", "Ni", "Ni", "Ni", "Ni", "Ni", "Ni", "Ni", "Ni", "Ni", "Ni", "B", "B", "B", "B", "B", "B", "Ni", "Ni", "Ni", "Ni", "Ni", "Ni", "Ti", "Ti", "Ti", "Ti", "Ti", "Ti", "Ti", "Al", "Al", "Al", "Al", "Al", "Al", "Al", "Ti", "Ti", "Ti", "Ti", "Ti", "Ti", "Ti", "Al", "Al", "Al", "Al", "Al", "Al", "Al", "Ti", "Ti", "Ti", "Ti", "Ti", "Ti", "Ti", "Al", "Al", "Al", "Al", "Al", "Al", "Al", "Ti", "Ti", "Ti", "Ti", "Ti", "Ti", "Ti", "Al", "Al", "Al", "Al", "Al", "Al", "Al"], "positions_angstrom": [[-7.997, 11.228, 5.5], [-12.06, 11.228, 5.5], [-2.849, 7.312, 5.5], [-6.912, 7.312, 5.5], [2.299, 3.397, 5.5], [-1.764, 3.397, 5.5], [-10.037, 10.737, 5.764], [-14.1, 10.737, 5.764], [-4.889, 6.822, 5.764], [-8.952, 6.822, 5.764], [0.259, 2.906, 5.764], [-3.804, 2.906, 5.764], [-9.038, 8.863, 5.913], [-10.123, 12.778, 5.913], [-3.89, 4.948, 5.913], [-4.975, 8.863, 5.913], [-14.186, 12.778, 5.913], [0.173, 4.948, 5.913], [-7.019, 9.453, 6.981], [-11.082, 9.453, 6.981], [-1.871, 5.538, 6.981], [-5.934, 5.538, 6.981], [-12.167, 13.368, 6.981], [-0.786, 1.622, 6.981], [-11.115, 11.558, 7.244], [-15.178, 11.558, 7.244], [-5.967, 7.643, 7.244], [-10.03, 7.643, 7.244], [-0.819, 3.727, 7.244], [-4.882, 3.727, 7.244], [-9.087, 11.031, 7.56], [-13.15, 11.031, 7.56], [-3.939, 7.116, 7.56], [-8.002, 7.116, 7.56], [1.209, 3.201, 7.56], [-2.854, 3.201, 7.56], [-9.09, 8.955, 8.609], [-10.175, 12.87, 8.609], [-3.942, 5.039, 8.609], [-5.027, 8.955, 8.609], [-14.238, 12.87, 8.609], [0.121, 5.039, 8.609], [-7.053, 8.454, 8.866], [-11.116, 8.454, 8.866], [-1.905, 4.539, 8.866], [-5.968, 4.539, 8.866], [-12.201, 12.37, 8.866], [-0.82, 0.624, 8.866], [-7.111, 10.546, 9.126], [-11.174, 10.546, 9.126], [-1.963, 6.631, 9.126], [-6.026, 6.631, 9.126], [-12.259, 14.461, 9.126], [-0.878, 2.716, 9.126], [-9.165, 11.106, 10.209], [-13.231, 11.118, 10.225], [-4.015, 7.216, 10.257], [-8.078, 7.188, 10.23], [1.132, 3.266, 10.204], [-2.936, 3.293, 10.222], [-8.134, 9.27, 10.464], [-12.197, 9.277, 10.437], [-2.983, 5.372, 10.473], [-7.052, 5.382, 10.526], [-13.291, 13.202, 10.505], [-1.901, 1.438, 10.445], [-10.158, 8.788, 10.738], [-11.254, 12.709, 10.733], [-5.012, 4.9, 10.764], [-6.095, 8.757, 10.752], [0.138, 0.917, 10.732], [-0.946, 4.883, 10.74], [-7.207, 10.611, 11.77], [-11.284, 10.623, 11.762], [-2.046, 6.713, 11.783], [-6.118, 6.698, 11.889], [-12.33, 14.519, 11.83], [-0.959, 2.777, 11.722], [-9.263, 10.135, 12.103], [-10.361, 14.024, 12.116], [-4.137, 6.197, 12.18], [-5.214, 10.094, 12.088], [1.035, 2.254, 12.066], [-0.036, 6.21, 12.119], [-8.188, 8.332, 12.37], [-9.254, 12.272, 12.315], [-2.988, 4.416, 12.372], [-4.139, 8.298, 12.446], [-13.346, 12.201, 12.393], [1.057, 4.411, 12.32], [-10.211, 8.937, 13.601], [-11.3, 12.734, 13.605], [-5.025, 4.858, 13.661], [-6.207, 8.852, 13.662], [0.082, 0.976, 13.66], [-0.903, 4.915, 13.697], [-10.277, 10.964, 13.491], [-11.394, 14.821, 13.736], [-5.16, 7.008, 13.784], [-6.262, 10.974, 13.532], [0.019, 3.074, 13.473], [-1.025, 6.987, 13.542], [-8.268, 10.529, 13.903], [-12.336, 10.45, 13.899], [-3.074, 6.435, 13.91], [-7.287, 6.531, 13.958], [-13.47, 14.296, 13.873], [-1.947, 2.623, 13.869], [3.063, 6.475, 15.794], [0.765, 8.161, 15.754], [-1.471, 9.738, 15.9], [-3.506, 11.351, 15.961], [-5.669, 12.953, 15.746], [-7.812, 14.796, 15.799], [-10.177, 16.423, 15.54], [2.7, 3.66, 15.829], [0.476, 5.296, 15.791], [-1.73, 6.975, 15.791], [-4.014, 8.461, 15.31], [-6.132, 10.218, 15.712], [-8.314, 12.064, 15.739], [-10.558, 13.659, 15.804], [1.089, 3.808, 18.104], [-1.141, 5.466, 18.094], [-3.334, 7.168, 18.078], [-5.482, 8.823, 18.08], [-7.712, 10.463, 18.066], [-9.907, 12.172, 18.098], [-12.151, 13.825, 18.068], [3.697, 4.9, 18.056], [1.459, 6.594, 18.091], [-0.738, 8.252, 18.128], [-2.927, 9.938, 18.198], [-5.144, 11.602, 18.142], [-7.321, 13.273, 18.086], [-9.55, 14.967, 18.054], [2.059, 5.048, 20.419], [-0.147, 6.726, 20.419], [-2.354, 8.404, 20.419], [-4.56, 10.082, 20.419], [-6.766, 11.76, 20.419], [-8.972, 13.438, 20.419], [-11.178, 15.116, 20.419], [4.651, 6.167, 20.419], [2.445, 7.845, 20.419], [0.238, 9.523, 20.419], [-1.968, 11.201, 20.419], [-4.174, 12.879, 20.419], [-6.38, 14.557, 20.419], [-8.586, 16.235, 20.419], [3.023, 6.316, 22.726], [0.816, 7.994, 22.726], [-1.39, 9.672, 22.726], [-3.596, 11.349, 22.726], [-5.802, 13.027, 22.726], [-8.009, 14.705, 22.726], [-10.215, 16.383, 22.726], [2.637, 3.519, 22.726], [0.431, 5.197, 22.726], [-1.776, 6.875, 22.726], [-3.982, 8.553, 22.726], [-6.188, 10.231, 22.726], [-8.394, 11.909, 22.726], [-10.601, 13.587, 22.726]]}, "structure_relaxed_by_DFT": {"cell_angstrom": [[2.978, 3.915, 0.0], [-15.444, 11.746, 0.0], [0.0, 0.0, 28.226]], "elements": ["Ni", "Ni", "Ni", "Ni", "Ni", "Ni", "B", "B", "B", "B", "B", "B", "Ni", "Ni", "Ni", "Ni", "Ni", "Ni", "Ni", "Ni", "Ni", "Ni", "Ni", "Ni", "B", "B", "B", "B", "B", "B", "Ni", "Ni", "Ni", "Ni", "Ni", "Ni", "Ni", "Ni", "Ni", "Ni", "Ni", "Ni", "B", "B", "B", "B", "B", "B", "Ni", "Ni", "Ni", "Ni", "Ni", "Ni", "Ni", "Ni", "Ni", "Ni", "Ni", "Ni", "B", "B", "B", "B", "B", "B", "Ni", "Ni", "Ni", "Ni", "Ni", "Ni", "Ni", "Ni", "Ni", "Ni", "Ni", "Ni", "B", "B", "B", "B", "B", "B", "Ni", "Ni", "Ni", "Ni", "Ni", "Ni", "Ni", "Ni", "Ni", "Ni", "Ni", "Ni", "B", "B", "B", "B", "B", "B", "Ni", "Ni", "Ni", "Ni", "Ni", "Ni", "Ti", "Ti", "Ti", "Ti", "Ti", "Ti", "Ti", "Al", "Al", "Al", "Al", "Al", "Al", "Al", "Ti", "Ti", "Ti", "Ti", "Ti", "Ti", "Ti", "Al", "Al", "Al", "Al", "Al", "Al", "Al", "Ti", "Ti", "Ti", "Ti", "Ti", "Ti", "Ti", "Al", "Al", "Al", "Al", "Al", "Al", "Al", "Ti", "Ti", "Ti", "Ti", "Ti", "Ti", "Ti", "Al", "Al", "Al", "Al", "Al", "Al", "Al"], "positions_angstrom": [[-7.997, 11.228, 5.5], [-12.06, 11.228, 5.5], [-2.849, 7.312, 5.5], [-6.912, 7.312, 5.5], [2.299, 3.397, 5.5], [-1.764, 3.397, 5.5], [-10.037, 10.737, 5.764], [-14.1, 10.737, 5.764], [-4.889, 6.822, 5.764], [-8.952, 6.822, 5.764], [0.259, 2.906, 5.764], [-3.804, 2.906, 5.764], [-9.038, 8.863, 5.913], [-10.123, 12.778, 5.913], [-3.89, 4.948, 5.913], [-4.975, 8.863, 5.913], [-14.186, 12.778, 5.913], [0.173, 4.948, 5.913], [-7.019, 9.453, 6.981], [-11.082, 9.453, 6.981], [-1.871, 5.538, 6.981], [-5.934, 5.538, 6.981], [-12.167, 13.368, 6.981], [-0.786, 1.622, 6.981], [-11.115, 11.558, 7.244], [-15.178, 11.558, 7.244], [-5.967, 7.643, 7.244], [-10.03, 7.643, 7.244], [-0.819, 3.727, 7.244], [-4.882, 3.727, 7.244], [-9.087, 11.031, 7.56], [-13.15, 11.031, 7.56], [-3.939, 7.116, 7.56], [-8.002, 7.116, 7.56], [1.209, 3.201, 7.56], [-2.854, 3.201, 7.56], [-9.09, 8.955, 8.609], [-10.175, 12.87, 8.609], [-3.942, 5.039, 8.609], [-5.027, 8.955, 8.609], [-14.238, 12.87, 8.609], [0.121, 5.039, 8.609], [-7.053, 8.454, 8.866], [-11.116, 8.454, 8.866], [-1.905, 4.539, 8.866], [-5.968, 4.539, 8.866], [-12.201, 12.37, 8.866], [-0.82, 0.624, 8.866], [-7.111, 10.546, 9.126], [-11.174, 10.546, 9.126], [-1.963, 6.631, 9.126], [-6.026, 6.631, 9.126], [-12.259, 14.461, 9.126], [-0.878, 2.716, 9.126], [-9.167, 11.106, 10.195], [-13.235, 11.119, 10.206], [-4.022, 7.207, 10.233], [-8.078, 7.19, 10.219], [1.132, 3.268, 10.185], [-2.936, 3.3, 10.212], [-8.132, 9.276, 10.456], [-12.201, 9.278, 10.43], [-2.994, 5.378, 10.48], [-7.048, 5.373, 10.494], [-13.287, 13.2, 10.486], [-1.905, 1.443, 10.433], [-10.156, 8.781, 10.729], [-11.254, 12.702, 10.726], [-5.017, 4.879, 10.752], [-6.093, 8.76, 10.744], [0.137, 0.921, 10.724], [-0.945, 4.882, 10.732], [-7.191, 10.615, 11.756], [-11.271, 10.622, 11.735], [-2.027, 6.714, 11.768], [-6.102, 6.693, 11.854], [-12.314, 14.523, 11.804], [-0.95, 2.782, 11.705], [-9.24, 10.13, 12.051], [-10.334, 14.021, 12.054], [-4.094, 6.184, 12.099], [-5.187, 10.099, 12.051], [1.06, 2.251, 12.017], [-0.008, 6.21, 12.071], [-8.177, 8.324, 12.351], [-9.241, 12.264, 12.289], [-2.981, 4.405, 12.368], [-4.129, 8.285, 12.399], [-13.328, 12.195, 12.358], [1.077, 4.398, 12.287], [-10.21, 8.942, 13.557], [-11.284, 12.734, 13.554], [-5.027, 4.856, 13.627], [-6.198, 8.859, 13.587], [0.101, 0.954, 13.607], [-0.885, 4.911, 13.598], [-10.271, 10.961, 13.451], [-11.376, 14.822, 13.709], [-5.154, 6.995, 13.729], [-6.24, 10.99, 13.526], [0.041, 3.05, 13.431], [-0.998, 6.985, 13.538], [-8.269, 10.536, 13.862], [-12.331, 10.44, 13.859], [-3.07, 6.443, 13.871], [-7.261, 6.516, 13.916], [-13.461, 14.298, 13.828], [-1.919, 2.596, 13.836], [3.048, 6.474, 15.709], [0.726, 8.174, 15.61], [-1.477, 9.735, 15.835], [-3.507, 11.352, 15.892], [-5.672, 12.907, 15.641], [-7.777, 14.776, 15.716], [-10.178, 16.402, 15.448], [2.685, 3.651, 15.765], [0.43, 5.305, 15.734], [-1.761, 6.972, 15.754], [-4.014, 8.455, 15.259], [-6.134, 10.184, 15.654], [-8.305, 12.055, 15.68], [-10.564, 13.641, 15.742], [1.082, 3.809, 18.015], [-1.168, 5.448, 18.008], [-3.349, 7.169, 18.009], [-5.493, 8.818, 18.013], [-7.72, 10.45, 17.973], [-9.91, 12.167, 18.017], [-12.158, 13.819, 17.987], [3.688, 4.894, 17.96], [1.439, 6.59, 17.99], [-0.751, 8.242, 18.029], [-2.936, 9.933, 18.108], [-5.151, 11.594, 18.052], [-7.32, 13.262, 17.99], [-9.551, 14.956, 17.962], [2.055, 5.049, 20.323], [-0.151, 6.727, 20.323], [-2.357, 8.405, 20.323], [-4.564, 10.083, 20.323], [-6.77, 11.761, 20.323], [-8.976, 13.439, 20.323], [-11.182, 15.117, 20.323], [4.647, 6.168, 20.323], [2.441, 7.846, 20.323], [0.235, 9.524, 20.323], [-1.972, 11.202, 20.323], [-4.178, 12.88, 20.323], [-6.384, 14.558, 20.323], [-8.59, 16.235, 20.323], [3.019, 6.316, 22.631], [0.813, 7.994, 22.631], [-1.394, 9.672, 22.631], [-3.6, 11.35, 22.631], [-5.806, 13.028, 22.631], [-8.012, 14.706, 22.631], [-10.219, 16.384, 22.631], [2.633, 3.519, 22.631], [0.427, 5.197, 22.631], [-1.779, 6.875, 22.631], [-3.986, 8.553, 22.631], [-6.192, 10.231, 22.631], [-8.398, 11.909, 22.631], [-10.604, 13.587, 22.631]]}, "work_of_adhesion_is_capped": "The calculated work to part is larger than the metal's own work of cohesion, so the work of adhesion is the latter. The work to part is the interface's, and a margin of under about 0.1 J/m² doesn't settle which would break first.", "notes_on_the_results": {"warnings": ["By PET-MAD's energies of known phases, these two would react, by 0.41 eV an atom. This is their contact before any new phase has grown."]}, "run_times": ["search of a film's placings with PET-MAD (164 atoms): 119 s on 16 vCPUs (AMD EPYC).", "r²SCAN+rVV10 relaxation of a slab, 5 runs (56 to 164 atoms): 49 to 969 s each on 16 vCPUs (AMD EPYC, Intel Xeon)."]}